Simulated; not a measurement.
{"formula": "Au2SnBi", "space_group": "R3m", "property": "plasma frequency and Fermi velocity", "method": {"name": "r²SCAN+rVV10", "program": "The DFT code and BoltzTraP2 26.3.1", "known_error": "In our tests on 28 metals, its plasma frequencies missed the measured ones by 13% in the median and were mostly too high, most of all in the magnets Fe and FeSn, at 1.7 and 2.6 times the measured."}, "notes": ["BoltzTraP2 interpolated the bands from 663 irreducible k-points. The sums over the Fermi surface are at 300 K, without spin–orbit coupling. The plasma frequency is Drude's, unscreened. All electrons are taken to have one mean free path λ, which isn't calculated. Correlations that make electrons heavier are left out."], "structure": {"cell": {"a": 4.142, "c": 19.633}, "sites": [["Au", "3a", 0, 0, 0], ["Au", "3a", 0, 0, 0.152], ["Sn", "3a", 0, 0, 0.4076], ["Bi", "3a", 0, 0, 0.5784]], "relaxed_in": "r²SCAN+rVV10", "starting_structure": "a calculated one from the Alexandria database"}, "values": {"plasma_frequency_eV": 7.19, "rms_fermi_velocity_1e5_m_per_s": 10.6, "resistivity_times_mean_free_path_1e-16_ohm_m2": 10.5, "lowest_plasma_frequency_eV": 6.85, "highest_plasma_frequency_eV": 7.81, "resistivity_times_mean_free_path_along_best_axis_1e-16_ohm_m2": 8.98, "resistivity_times_mean_free_path_along_worst_axis_1e-16_ohm_m2": 11.4}, "ground_state": {"method": "r²SCAN+rVV10", "program": "dft", "energy_above_hull_meV_per_atom": 73, "magnetic_order": "none"}, "notes_on_the_results": {"notes": ["The plasma frequency is 6.85 eV in the ab plane and 7.81 along c, with a root mean square of 7.19. On their own k-mesh, these sums have 0.43 states per eV and atom at the Fermi level.", "The resistivity times λ is 11.4 × 10⁻¹⁶ Ω m² in the ab plane and 8.98 along c, with a harmonic mean of 10.5.", "The remaining notes are on the crystal's structure and ground state.", "The crystal lies 73 meV per atom above another structure of this formula, one from Alexandria in space group Pmmn."]}, "run_times": {"this_property": ["r²SCAN+rVV10 single point with band energies, 4 runs (4 atoms, 500 k-points): from 10 s (bands at 98 k-points) to 21 s (bands at 320 k-points) on 4 vCPUs (AMD EPYC), summing to 57 s.", "r²SCAN+rVV10 single point with band energies (4 atoms, 500 k-points, bands at 663 k-points): 7 s on 16 vCPUs (AMD EPYC).", "BoltzTraP2, band interpolation and Boltzmann transport, 3 runs (4 atoms, 4 bands): from 7 s (98 irreducible k-points) to 13 s (663 irreducible k-points) on 4 vCPUs, summing to 28 s.", "Together these used 7.5 vCPU-minutes."]}}